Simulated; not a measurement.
{"formula": "Ru7IrO16", "space_group": "Immm", "property": "surface energy and work function", "of": {"face": "(0 0 1)", "terminations": ["Ru2O4, with Ru2O4 at 1.56 Å and RuIrO4 at 3.12 Å beneath it as cut", "Ru2O4, with RuIrO4 at 1.56 Å beneath it as cut"]}, "method": {"name": "r²SCAN on a slab", "program": "dft", "known_error": "In our r²SCAN tests on four faces of Fe and Ni, work functions were 0.25 to 1.0 eV too low, and Fe's mean surface energy matched measurement; other magnets' are untested."}, "notes": ["Those differ slightly, which adds to the error of any difference between the runs, and can by itself fail a check.", "The slab was started in the crystal's magnetic order, and no other was tried at the face.", "The surface stress is rough: in our test on one face of a metal, it went from 0.8 to 1.9 N/m with the mesh and the thickness.", "The moments are sizes, for each element's outermost atoms, however deep those lie. Each is within a sphere whose radius is about 0.4 of its atom's shortest bond, so a change in that bond at the face changes the value by that alone.", "The cut breaks 19.8 Ru–O (1.99 Å) bonds per nm², for the two new faces together.", "The slab's two sides differ, so its energy and stress are their means, and any pair of numbers is in the order of the terminations.", "The slab is bare and stoichiometric. A learned potential (PET-OMat) chose its cut and starting positions, from which r²SCAN relaxed it, with its middle held. A reconstruction may have been missed, and no other thickness was tried.", "The values leave out spin–orbit coupling.", "The remaining notes are on the crystal's structure and ground state.", "Without a U, r²SCAN can turn an insulating oxide or halide with moments into a metal.", "The magnetic orders were compared without spin–orbit coupling, which is strong on Ru, and can change which is lowest.", "r²SCAN can give a metal moments that are too large, or that the real one lacks, and can choose the wrong order."], "values": {"mean_surface_energy_J_per_m2": 2.09, "work_function_eV": [4.41, 4.58], "mean_tensile_surface_stress_averaged_over_directions_N_per_m": -0.4, "outer_atoms_move_out_from_slab_middle_A": [{"Ru": -0.13, "O": -0.08}, {"Ru": -0.14, "O": -0.05}], "moment_within_spheres_of_topmost_atoms_μB": [{"Ru": 0.56}, {"Ru": 0.46}], "their_moment_within_spheres_in_the_crystal_μB": [{"Ru": 0.7}, {"Ru": 0.68}]}, "structure": {"cell": {"a": 6.351, "b": 6.353, "c": 12.48}, "sites": [["Ru", "2a", 0, 0, 0], ["Ru", "4i", 0, 0, 0.2495], ["Ru", "4j", 0.5, 0, 0.1246], ["Ru", "4j", 0.5, 0, 0.3746], ["Ir", "2c", 0.5, 0.5, 0], ["O", "4e", 0.3042, 0, 0], ["O", "4f", 0.1944, 0.5, 0], ["O", "8l", 0, 0.1956, 0.1251], ["O", "8l", 0, 0.1943, 0.3746], ["O", "8m", 0.3055, 0, 0.2497]], "relaxed_in": "r²SCAN", "starting_structure": "an ordered model of a disordered alloy, made by putting other elements into a structure from the Materials Project or the Crystallography Open Database and relaxing it with the learned potential PET-OMat", "slab": {"atoms": 48, "thickness_A": 12.5, "surface_cell": {"a": 6.35, "b": 6.35, "gamma": 90.0}}}, "ground_state": {"method": "r²SCAN", "program": "dft", "energy_above_hull_meV_per_atom": 0, "magnetic_order": "ferrimagnetic"}, "notes_on_the_results": {"notes": ["Another cut of this face gives 2.19 J/m², as the mean of its two sides."]}, "run_times": {"this_property": ["The learned potential PET-OMat, first guess at the structure, which DFT may not use (24 atoms): 9 s on 4 vCPUs (AMD EPYC).", "The learned potential PET-OMat, screening and relaxations of candidate slabs, 3 runs (at most 96 atoms): from 78 s (1 face) to 5.6 min (12 faces) on 16 vCPUs (AMD EPYC), summing to 10 min.", "r²SCAN relaxation in a fixed cell, 4 runs (spin-polarised, cell with vacuum): from 1.7 min (48 atoms, 36 k-points, 5 steps) to 3.5 min (96 atoms, 18 k-points, 6 steps) on 16 vCPUs (AMD EPYC), summing to 10 min.", "r²SCAN single point, 2 runs (spin-polarised, cell with vacuum): 8.9 min (48 atoms, 81 k-points) and 20 min (96 atoms, 45 k-points) on 16 vCPUs (AMD EPYC).", "r²SCAN single point (96 atoms, 40 k-points, spin-polarised, cell with vacuum): 16 min on 32 vCPUs (AMD EPYC).", "r²SCAN single point, 6 runs (spin-polarised): from 1.7 min (24 atoms, 972 k-points) to 7.3 min (48 atoms, 480 k-points) on 16 vCPUs, summing to 20 min.", "r²SCAN single point, 2 runs (96 atoms, 40 k-points, spin-polarised, cell with vacuum): 6.8 to 13 min each on 32 vCPUs.", "r²SCAN relaxation in a fixed cell, 3 runs (96 atoms, 20 k-points, spin-polarised, cell with vacuum): from 76 min (6 steps) to 86 min (8 steps) on 16 vCPUs (AMD EPYC), summing to 4.1 h.", "Together these used 103 vCPU-hours.", "These runs were for 7 cuts of its faces together."]}}